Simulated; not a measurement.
{"material": "amorphous Al₆₈Sr₃₂ oxide", "family": "amorphous high-κ oxides", "design": {"base": "Al", "second": "Sr", "second_percent": 32, "third": null, "third_percent": 0, "fourth": null, "fourth_percent": 0, "nitrogen": 0}, "nominal_atomic_percent": {"Al": 29.06, "O": 57.26, "Sr": 13.68}, "method": "One cell of this glass, which learned potentials quenched from the melt and DFT then relaxed. One cell's values scatter about the glass's. Springs kept the hot anions from pairing. So fast a quench leaves more disorder than a real glass has, and the composition may really crystallise or unmix. VASP then calculated the cells in r²SCAN+rVV10 at one k-point, without spin. A cell counts as relaxed if no force is over 0.15 eV/Å. A learned potential proposes how the ions follow a strain or a field, and directions in which it slides are pinned. That can leave one cell's modulus a fifth too high. The moduli are Voigt's averages, an upper bound. Neighbours are counted within 1.32 times the cation's usual distance to its three nearest anions, and their means are over the cations. The mean bond length averages each kind of bond's median. The formation energy is from the elements' crystals and molecules, whose runs had their own cutoff and k-meshes, with no correction. The electrons' responses are plain r²SCAN's. The spectrum is of independent electrons on a finer mesh, with the empty bands raised by HSE06's shift. Tauc's line is fitted where α is 30,000 to 200,000 per cm, and no gap is given where it ends well below the cells' lowest transitions. The index is at 633 nm, from ε∞ in a finite field, with that spectrum's dispersion.", "check_against_measurements": {"summary": "Against measurements on dense films and bulk glasses of oxides and oxynitrides, this method's mean error, and its root-mean-square error in a change, were: density 1% low and 5% (45 cases); Young's modulus 18% low and 21% (29 cases); index 1% high and 3% (34 cases); dielectric constant κ 3% low and 37% (76 cases); Tauc gap 13% low and 23% (31 cases, and 1 with no value). Over amorphous materials of all sorts, they were 1% high and 2% for 50 bond lengths, and 1% high and 13% for 53 coordination numbers. No formation energy or thermal conductivity was compared.", "properties": {"density": {"bar": "met", "least_change_taken_as_resolved": "12%"}, "Young's modulus": {"bar": "missed, with an error in a change of 21% (23% among films), against a bar of 11% and 64% for predicting no change", "least_change_taken_as_resolved": "26%"}, "refractive index": {"bar": "missed, with an error in a change of 4.1% among films, against a bar of 3.5% and 19% for predicting no change", "least_change_taken_as_resolved": "7%"}, "dielectric constant κ": {"bar": "missed, with an error in a change of 37% (45% among films), against a bar of 15% and 90% for predicting no change", "least_change_taken_as_resolved": "57%"}, "Tauc gap": {"bar": "missed, with an error in a change of 23%, against a bar of 9% and 39% for predicting no change", "least_change_taken_as_resolved": "26%"}, "mean bond length": {"bar": "missed, with an error in a change of 2.7% among films, against a bar of 2% and 22% for predicting no change", "least_change_taken_as_resolved": "4%"}, "mean coordination number": {"bar": "missed, with an error in a change of 13% (15% among films), against a bar of 10% and 69% for predicting no change", "least_change_taken_as_resolved": "17%"}}}, "atoms_in_the_cell": {"Al": 28, "O": 56, "Sr": 14}, "density_g_per_cm3": 3.547, "youngs_modulus_gpa": 96.952, "mean_coordination": 5.119, "mean_bond_length_angstrom": 2.166, "formation_energy_ev_per_atom": -3.262, "bulk_modulus_gpa": 77.867, "shear_modulus_gpa": 37.506, "failures": [], "structure_from_the_learned_potential": {"cubic_cell_side_angstrom": 11.05, "positions_angstrom": {"Al": [[8.229, 10.374, 8.724], [1.09, 1.728, 4.926], [1.169, 2.917, 7.446], [6.275, 7.892, 0.663], [7.303, 7.442, 8.812], [9.241, 1.403, 4.145], [0.525, 4.836, 1.319], [4.247, 8.038, 9.385], [6.256, 10.96, 4.799], [7.24, 5.669, 6.356], [9.176, 8.321, 10.873], [10.508, 10.691, 6.566], [10.095, 1.572, 9.298], [4.317, 1.915, 10.17], [2.511, 5.993, 7.839], [9.636, 2.095, 1.343], [3.316, 10.663, 3.686], [4.099, 10.106, 0.678], [8.629, 3.151, 7.494], [4.123, 5.349, 4.972], [1.115, 2.602, 10.498], [6.085, 1.128, 7.811], [9.351, 4.783, 2.957], [1.99, 4.394, 3.899], [10.12, 4.137, 5.372], [5.924, 5.532, 2.608], [0.275, 7.406, 1.595], [8.019, 8.796, 6.056]], "O": [[4.477, 1.56, 8.45], [6.941, 0.367, 9.116], [9.041, 3.192, 4.252], [6.662, 6.082, 7.974], [10.194, 6.064, 1.752], [8.798, 7.076, 9.667], [3.362, 9.036, 10.565], [4.993, 6.431, 3.805], [3.467, 6.432, 9.299], [2.001, 0.826, 3.754], [8.895, 9.919, 10.238], [10.502, 3.261, 6.945], [2.965, 10.205, 2.006], [3.57, 3.742, 4.437], [1.949, 1.803, 6.414], [3.189, 9.274, 4.713], [5.436, 9.221, 1.372], [5.576, 6.361, 1.082], [10.546, 0.921, 5.291], [2.349, 6.051, 4.305], [4.88, 0.452, 3.79], [7.674, 8.932, 7.806], [0.274, 8.429, 2.995], [10.882, 8.432, 0.229], [9.902, 0.925, 2.611], [0.997, 6.863, 7.749], [10.104, 5.591, 4.374], [10.729, 1.537, 11.047], [7.962, 8.187, 1.093], [9.073, 3.006, 9.182], [0.725, 1.985, 8.887], [5.872, 4.837, 5.648], [5.429, 3.907, 2.21], [1.851, 3.994, 2.192], [0.928, 10.005, 7.117], [7.033, 2.514, 7.218], [3.847, 8.795, 7.899], [7.624, 0.892, 4.389], [9.583, 0.337, 8.039], [7.792, 7.133, 5.66], [5.108, 3.48, 10.226], [2.731, 2.278, 10.928], [4.757, 0.63, 0.25], [7.988, 2.088, 0.931], [7.681, 5.345, 2.795], [5.69, 0.127, 6.44], [6.878, 9.338, 4.828], [10.175, 3.678, 1.816], [0.702, 4.28, 10.695], [0.692, 3.456, 4.676], [9.616, 9.382, 5.796], [2.044, 4.293, 8.012], [8.67, 4.684, 6.62], [6.003, 7.977, 9.92], [1.637, 6.413, 1.189], [3.713, 6.014, 6.57]], "Sr": [[7.119, 4.083, 0.21], [4.899, 4.14, 7.868], [3.682, 2.27, 2.305], [1.3, 8.777, 9.144], [10.493, 5.344, 8.848], [0.561, 10.547, 1.882], [3.264, 7.663, 2.637], [4.967, 8.084, 5.922], [3.235, 10.931, 6.984], [0.949, 7.897, 5.398], [6.426, 2.986, 4.292], [3.442, 4.974, 0.202], [8.739, 7.667, 3.419], [7.117, 11.021, 0.642]]}}, "structure_relaxed_by_dft": {"cubic_cell_side_angstrom": 11.045, "positions_angstrom": {"Al": [[8.221, 10.37, 8.717], [1.09, 1.729, 4.929], [1.176, 2.911, 7.458], [6.275, 7.896, 0.671], [7.291, 7.443, 8.81], [9.235, 1.401, 4.148], [0.523, 4.835, 1.31], [4.242, 8.034, 9.386], [6.255, 10.941, 4.787], [7.233, 5.657, 6.358], [9.173, 8.331, 10.879], [10.506, 10.684, 6.56], [10.085, 1.559, 9.3], [4.311, 1.919, 10.15], [2.508, 5.982, 7.847], [9.626, 2.095, 1.343], [3.315, 10.669, 3.685], [4.092, 10.103, 0.676], [8.624, 3.137, 7.487], [4.111, 5.355, 4.963], [1.107, 2.61, 10.492], [6.075, 1.122, 7.797], [9.349, 4.778, 2.961], [1.991, 4.382, 3.888], [10.113, 4.135, 5.374], [5.928, 5.53, 2.604], [0.29, 7.403, 1.598], [8.016, 8.789, 6.055]], "O": [[4.47, 1.564, 8.43], [6.93, 0.369, 9.107], [9.036, 3.191, 4.248], [6.65, 6.078, 7.976], [10.201, 6.064, 1.765], [8.782, 7.084, 9.675], [3.354, 9.017, 10.573], [4.997, 6.43, 3.8], [3.473, 6.427, 9.296], [2.0, 0.831, 3.753], [8.89, 9.926, 10.235], [10.508, 3.27, 6.949], [2.966, 10.215, 2.007], [3.571, 3.733, 4.436], [1.945, 1.797, 6.417], [3.2, 9.276, 4.714], [5.429, 9.223, 1.376], [5.568, 6.366, 1.083], [10.544, 0.919, 5.288], [2.365, 6.04, 4.283], [4.883, 0.457, 3.784], [7.663, 8.927, 7.805], [0.304, 8.424, 3.001], [10.877, 8.436, 0.243], [9.889, 0.922, 2.608], [0.991, 6.847, 7.75], [10.102, 5.59, 4.379], [10.718, 1.538, 0.001], [7.959, 8.203, 1.106], [9.059, 2.988, 9.175], [0.72, 1.976, 8.888], [5.858, 4.84, 5.647], [5.427, 3.906, 2.205], [1.846, 3.983, 2.18], [0.934, 9.991, 7.107], [7.022, 2.506, 7.199], [3.835, 8.788, 7.899], [7.621, 0.883, 4.391], [9.578, 0.33, 8.03], [7.806, 7.12, 5.68], [5.116, 3.476, 10.214], [2.734, 2.298, 10.909], [4.743, 0.629, 0.234], [7.972, 2.096, 0.941], [7.683, 5.352, 2.787], [5.686, 0.116, 6.428], [6.876, 9.317, 4.82], [10.172, 3.677, 1.814], [0.682, 4.287, 10.675], [0.691, 3.452, 4.67], [9.612, 9.378, 5.795], [2.079, 4.273, 8.022], [8.659, 4.668, 6.613], [5.998, 7.982, 9.922], [1.648, 6.407, 1.187], [3.696, 6.023, 6.562]], "Sr": [[7.124, 4.088, 0.193], [4.881, 4.135, 7.858], [3.681, 2.262, 2.28], [1.293, 8.77, 9.142], [10.446, 5.36, 8.831], [0.564, 10.54, 1.884], [3.28, 7.67, 2.625], [4.97, 8.082, 5.928], [3.23, 10.921, 6.975], [0.981, 7.895, 5.4], [6.39, 2.966, 4.306], [3.452, 4.974, 0.198], [8.768, 7.656, 3.438], [7.1, 11.027, 0.63]]}}, "run_times": ["melt and quench on the learned potential PET-MAD-S 1.6 (with VASP's single points, to correct its pressure), 6 runs (98 to 103 atoms): 6,741 to 10,944 s each on 4 vCPUs (AMD EPYC).", "r²SCAN+rVV10 relaxation in VASP, 6 runs (98 to 103 atoms): 309 to 832 s each on 16 vCPUs (AMD EPYC, Intel Xeon).", "r²SCAN response to a field in VASP, 4 runs (103 atoms): 737 to 1,138 s each on 16 vCPUs (AMD EPYC, Intel Xeon).", "r²SCAN+rVV10 force constants in VASP, 4 runs (103 atoms): 472 to 678 s each on 16 vCPUs (AMD EPYC, Intel Xeon).", "r²SCAN+rVV10 elastic constants in VASP, 6 runs (98 to 103 atoms): 952 to 1,231 s each on 16 vCPUs (AMD EPYC, Intel Xeon).", "HSE06 levels in VASP, 4 runs (103 atoms): 147 to 329 s each on 16 vCPUs (AMD EPYC, Intel Xeon).", "r²SCAN optical spectrum in VASP, 4 runs (103 atoms): 667 to 944 s each on 16 vCPUs (AMD EPYC, Intel Xeon)."]}